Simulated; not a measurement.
{"property": "binding energies and charge levels of a defect pair", "host": "wurtzite AlN", "formula": "AlN", "space_group": "P6_3mc", "defect": "Hf on a site of Al next to Zr on a site of Al", "symbol": "Hf_Al–Zr_Al", "method": "The defects' values and the gaps are calculated by DFT, and not measured. The main ones are the hybrid HSE06's, with PBE0's and r²SCAN's beside them where those were obtained. The program is the DFT code, a plane-wave PAW code, at 420 eV, with one mean-value k-point in each supercell. In every functional the cell is held at r²SCAN's lattice, and the host's sites and the distances between them are r²SCAN's. At each charge r²SCAN relaxed many starts in the small cell (sites, bonds made or broken, spins and random moves), and the best of those in the main cell. HSE06 then relaxed the best few at the charges that might be stable, with further starts where a carrier might settle on one atom. PBE0, whose gap is wider, relaxed HSE06's lowest states again. Charged cells have Kumagai and Oba's correction (Phys. Rev. B 89, 195205), by our own code, with the static permittivity. Band edges are the perfect crystal's in the same functional, a hybrid's from a coarse mesh plus r²SCAN's change to a fine one, and they aren't shifted to the measured gap. As a check of the size, r²SCAN's lowest structures were relaxed again in the large cell. There is no spin–orbit coupling, dispersion term or vibrational energy. Each run's spin is collinear and fixed. Open shells with no net spin were tried only on dangling bonds in a covalent crystal, or where some moments had turned over by themselves. Holes on separate anions were mostly tried only with parallel spins, so their net spin is undecided.", "known_error": "Against 60 measured levels of pairs, most of them in Si and none a deep one in an oxide, this method's HSE06 missed by 0.09 eV on average and by at most 0.42, so close levels or spins may be in the wrong order, and 14 of the 60 came out metastable or at or beyond a band's edge. Against 18 measured binding energies HSE06 missed by 0.21 eV on average and by at most 0.74, nearly always binding too strongly. Other functionals' values weren't checked against measurements. Levels in wide-gap oxides and nitrides are probably less sure, since they move with the share of exact exchange. The large cell moved about 95% of r²SCAN's levels and bindings by 0.09 eV or less, though it tends to move a layered host's further. Searching 61 defects again, with three times the random moves, found a lower state in HSE06 for 5 of them, by 0.2 to 0.5 eV, and at 7 of 183 stable charges.", "definitions": "The two parts are nearest neighbours of their kinds of site, and an interstitial lies beside its partner or on an atom beside it. A binding energy is the separate parts' energy less the pair's, so it's positive where they attract. At a fixed charge the parts share it in the cheapest way that their counted states allow, which may leave a hole (h⁺) or an electron (e⁻) to the crystal. At a given Fermi level each has its own stable charge, and electrons come and go at that level. A neutral defect is the lowest of its neutral state and its charged ones with their carriers given to the crystal, at the band's edge or self-trapped. Each charge has the lowest sites, shape and spin that were found for it, so a level may join states on unlike sites. Levels are thermodynamic. Stable charges, structures and unlabelled values are HSE06's. A level at or just beyond an edge is of a localised state, and may lie inside the real gap, above all where HSE06's is too narrow. Another functional's values are for the same charges, from its own valence band, and may lie outside its own gap. They're left out where no such state was obtained in it, or its lowest isn't counted. A state isn't counted if a carrier has over 30% of its weight spread on the far half of the atoms, so shallow, hydrogen-like levels are missing, and such a donor or acceptor shows as charged across the gap. Nor is one in which the host breaks down at an extreme charge, by joining its anions with more holes than the parts bring or by further atoms leaving their sites, though most that have a milder charge's shape do count, as do most pairs with v_O at +2. Such states weren't searched in full. A state's energy is its cell's less the perfect cell's, with its electrons exchanged at the valence band's top and no reservoir for its atoms. Its nearest atoms are in Å from its middle. An atom's moment is the spin in its share of the cell, which can be a neighbour's dangling bond's. A small v is a vacancy.", "notes_with_values_in_HSE06_unless_they_name_another_method": ["Some of these results are doubtful; see the notes after them."], "band_gap_eV": {"HSE06": 5.6, "PBE0": 6.32, "r2SCAN": 4.88}, "binding_energies": {"at_fixed_charge": [{"reaction": "Hf_Al(+1) + Zr_Al(+1) → Hf_Al–Zr_Al(+2)", "binding_eV": {"HSE06": -0.55, "PBE0": -0.55, "r2SCAN": -0.55, "r2SCAN_in_the_large_cell": -0.53}}, {"reaction": "Hf_Al(+1) + Zr_Al(0) → Hf_Al–Zr_Al(+1)", "binding_eV": {"HSE06": 0.51, "PBE0": 0.51, "r2SCAN": 0.56, "r2SCAN_in_the_large_cell": 0.58}}, {"reaction": "Hf_Al(0) + Zr_Al(0) → Hf_Al–Zr_Al(0)", "binding_eV": {"HSE06": 1.25, "PBE0": 1.25, "r2SCAN": 1.3, "r2SCAN_in_the_large_cell": 1.33}}, {"reaction": "Hf_Al(0) + Zr_Al(-1) → Hf_Al–Zr_Al(-1)", "binding_eV": {"HSE06": 1.57, "PBE0": 1.57, "r2SCAN": 1.58, "r2SCAN_in_the_large_cell": 1.61}}], "by_fermi_level_in_HSE06": [{"fermi_level": "the valence band's top", "reaction": "Hf_Al(+1) + Zr_Al(+1) → Hf_Al–Zr_Al(+2)", "binding_eV": {"HSE06": -0.55}}, {"fermi_level": "mid-gap", "reaction": "Hf_Al(+1) + Zr_Al(+1) → Hf_Al–Zr_Al(+2)", "binding_eV": {"HSE06": -0.55}}, {"fermi_level": "the conduction band's bottom", "reaction": "Hf_Al(-1) + Zr_Al(-1) → Hf_Al–Zr_Al(-1) + e⁻", "binding_eV": {"HSE06": 1.42}}], "between_neutral_defects_in_HSE06": {"binding_eV": {"HSE06": 1.25}, "with_their_carriers_in_the_crystal": []}, "further_apart_in_r2SCAN": {"charge": 2, "about": "Some pairings beyond nearest neighbours, on the nearest pair's kinds of site, each relaxed once at its spin, with no search. A negative energy means that it's bound more strongly.", "pairings": [{"sites_apart_Å": 4.37, "energy_above_the_nearest_pair_eV": {"r2SCAN": -0.19}}, {"sites_apart_Å": 4.37, "energy_above_the_nearest_pair_eV": {"r2SCAN": -0.17}}, {"sites_apart_Å": 4.37, "energy_above_the_nearest_pair_eV": {"r2SCAN": -0.15}}]}}, "stable_charges_in_HSE06": [2, 1, 0, -1], "charge_transition_levels": [{"transition": "(+2/+1)", "above_valence_band_eV": {"HSE06": 3.53, "PBE0": 3.91, "r2SCAN": 2.96, "r2SCAN_in_the_large_cell": 2.95}, "below_conduction_band_in_HSE06_eV": 2.06}, {"transition": "(+1/0)", "above_valence_band_eV": {"HSE06": 4.19, "PBE0": 4.58, "r2SCAN": 3.6, "r2SCAN_in_the_large_cell": 3.59}, "below_conduction_band_in_HSE06_eV": 1.41}, {"transition": "(0/-1)", "above_valence_band_eV": {"HSE06": 4.93, "PBE0": 5.32, "r2SCAN": 4.38, "r2SCAN_in_the_large_cell": 4.36}, "below_conduction_band_in_HSE06_eV": 0.67}], "levels_at_or_just_beyond_an_edge_in_HSE06": [{"transition": "(-1/-2)", "above_valence_band_eV": {"HSE06": 5.6, "PBE0": 5.99, "r2SCAN": 5.05, "r2SCAN_in_the_large_cell": 5.01}, "below_conduction_band_in_HSE06_eV": 0.0, "below_conduction_band_in_PBE0_eV": 0.34}], "parts_alone": {"Hf_Al": {"stable_charges_in_HSE06": [1, 0, -1], "charge_transition_levels": [{"transition": "(+1/0)", "above_valence_band_eV": {"HSE06": 4.94, "PBE0": 5.32, "r2SCAN": 4.33, "r2SCAN_in_the_large_cell": 4.34}, "below_conduction_band_in_HSE06_eV": 0.66}, {"transition": "(0/-1)", "above_valence_band_eV": {"HSE06": 5.45, "PBE0": 5.83, "r2SCAN": 4.87, "r2SCAN_in_the_large_cell": 4.87}, "below_conduction_band_in_HSE06_eV": 0.15}]}, "Zr_Al": {"stable_charges_in_HSE06": [1, 0, -1], "charge_transition_levels": [{"transition": "(+1/0)", "above_valence_band_eV": {"HSE06": 4.59, "PBE0": 4.97, "r2SCAN": 4.07, "r2SCAN_in_the_large_cell": 4.07}, "below_conduction_band_in_HSE06_eV": 1.01}, {"transition": "(0/-1)", "above_valence_band_eV": {"HSE06": 5.25, "PBE0": 5.64, "r2SCAN": 4.66, "r2SCAN_in_the_large_cell": 4.64}, "below_conduction_band_in_HSE06_eV": 0.35}]}}, "states": [{"method": "HSE06", "charge": 2, "stable_for_fermi_levels_eV": [0.0, 3.53], "net_spin_μB": 0, "structure": "One Zr lies on a 4-fold site of Al, with 5 N at 2.01 to 2.74 Å. One Hf lies on a 4-fold site of Al, with 4 N at 2.02 to 2.04 Å. Those two atoms are 3.26 Å apart.", "energy_eV": {"HSE06": -18835.392}, "of_which_Kumagai_Oba_correction_eV": 1.494, "nearest_atoms": ["Zr 0.81 0.47 -1.33", "Hf -0.81 -0.47 1.33", "N 2.49 -0.55 -1.78", "N -2.47 0.51 0.72", "N 0.77 2.44 -1.78", "N -0.79 -2.40 0.72", "N -0.79 -0.46 3.35", "N 0.88 0.51 0.76", "N -0.92 -0.54 -1.70"], "next_state_found": {"method": "HSE06", "higher_by_eV": {"HSE06": 0.06}, "net_spin_μB": 0, "structure": "One Hf lies on a 4-fold site of Al, with 5 N at 2.00 to 2.94 Å. One Zr lies on a 4-fold site of Al, with 5 N at 2.01 to 2.93 Å. Those two atoms are 3.26 Å apart."}}, {"method": "HSE06", "charge": 1, "stable_for_fermi_levels_eV": [3.53, 4.19], "net_spin_μB": 1, "structure": "One Hf lies on a 4-fold site of Al, with 4 N at 2.03 to 2.07 Å. One Zr lies on a 4-fold site of Al, with 4 N at 2.03 to 2.10 Å. Those two atoms are 3.06 Å apart. Its largest moments, in μB, are 0.32 on Zr and 0.25 on Hf.", "energy_eV": {"HSE06": -18831.857}, "of_which_Kumagai_Oba_correction_eV": 0.548, "nearest_atoms": ["Hf 0.75 1.33 0.00", "Zr -0.75 -1.33 0.00", "N 2.45 0.42 -0.64", "N 0.89 -2.34 -0.65", "N -1.01 0.60 -0.72", "N 0.74 1.40 2.05", "N -0.83 -1.33 2.07", "N 0.72 3.32 -0.60", "N -2.52 -2.28 -0.61"], "next_state_found": {"method": "HSE06", "higher_by_eV": {"HSE06": 0.06}, "net_spin_μB": 1, "structure": "One Zr lies on a 4-fold site of Al, with 5 N at 2.04 to 2.84 Å. One Hf lies on a 4-fold site of Al, with 4 N at 2.03 to 2.09 Å. Those two atoms are 3.06 Å apart. Its largest moments, in μB, are 0.43 on Zr and 0.20 on Hf."}}, {"method": "HSE06", "charge": 0, "stable_for_fermi_levels_eV": [4.19, 4.93], "net_spin_μB": 2, "structure": "One Zr lies 0.34 Å from a 4-fold site of Al, with 5 N at 2.09 to 2.79 Å. One Hf lies on a 4-fold site of Al, with 5 N at 2.06 to 2.88 Å. Those two atoms are 2.84 Å apart. Its largest moments, in μB, are 0.74 on Zr, 0.47 on Hf and 0.12 on N.", "energy_eV": {"HSE06": -18827.666}, "of_which_Kumagai_Oba_correction_eV": 0, "nearest_atoms": ["Zr 0.75 0.44 1.12", "Hf -0.75 -0.44 -1.12", "N -2.46 0.56 -1.67", "N -0.75 -2.42 -1.67", "N 2.57 -0.55 0.80", "N 0.81 2.51 0.80", "N -1.07 -0.62 0.95", "N 1.01 0.58 -1.65", "N 0.77 0.45 3.37"], "next_state_found": {"method": "HSE06", "higher_by_eV": {"HSE06": 0.05}, "net_spin_μB": 2, "structure": "One Hf lies on a 4-fold site of Al, with 5 N at 2.05 to 2.94 Å. One Zr lies on a 4-fold site of Al, with 5 N at 2.06 to 2.88 Å. Those two atoms are 2.90 Å apart. Its largest moments, in μB, are 0.69 on Zr, 0.46 on Hf and 0.12 on N."}}, {"method": "HSE06", "charge": -1, "stable_for_fermi_levels_eV": [4.93, 5.6], "net_spin_μB": 1, "structure": "One Hf lies on a 4-fold site of Al, with 5 N at 2.07 to 2.86 Å. One Zr lies 0.46 Å from a 4-fold site of Al, with 5 N at 2.11 to 2.67 Å. Those two atoms are 2.78 Å apart. Its largest moments, in μB, are 0.30 on Zr and 0.19 on Hf.", "energy_eV": {"HSE06": -18822.733}, "of_which_Kumagai_Oba_correction_eV": -0.138, "nearest_atoms": ["Hf 0.77 0.45 -1.07", "Zr -0.77 -0.45 1.07", "N 2.49 -0.57 -1.61", "N 0.75 2.46 -1.60", "N -2.59 0.60 0.87", "N -0.79 -2.55 0.87", "N 1.09 0.64 1.02", "N -1.03 -0.59 -1.58", "N -0.77 -0.44 3.45"], "next_state_found": {"method": "HSE06", "higher_by_eV": {"HSE06": 0.11}, "net_spin_μB": 1, "structure": "One Hf lies 0.47 Å from a 4-fold site of Al, with 5 N at 2.08 to 2.66 Å. One Zr lies on a 4-fold site of Al, with 5 N at 2.10 to 2.78 Å. Those two atoms are 2.80 Å apart. Its largest moments, in μB, are 0.28 on Hf and 0.20 on Zr."}}, {"method": "HSE06", "charge": -2, "stable_for_fermi_levels_eV": null, "net_spin_μB": 0, "structure": "One Hf lies on a 4-fold site of Al, with 5 N at 2.10 to 2.82 Å and 1 Zr at 2.72 Å. One Zr lies 0.52 Å from a 4-fold site of Al, with 5 N at 2.12 to 2.68 Å, 1 Hf at 2.72 Å and 2 Al at 2.75 Å. Those two atoms are 2.72 Å apart.", "energy_eV": {"HSE06": -18817.135}, "of_which_Kumagai_Oba_correction_eV": 0.128}, {"method": "HSE06", "charge": -3, "stable_for_fermi_levels_eV": null, "net_spin_μB": 1, "structure": "One Hf lies 0.31 Å from a 4-fold site of Al, with 4 N at 2.02 to 2.27 Å. One Zr lies 0.32 Å from a 4-fold site of Al, with 4 N at 2.12 to 2.39 Å and 2 Al at 2.70 Å. Those two atoms are 2.81 Å apart. Its largest moments, in μB, are 0.39 on Zr.", "energy_eV": {"HSE06": -18810.762}, "of_which_Kumagai_Oba_correction_eV": 0.777}], "search": {"charges_tried": [-4, -3, -2, -1, 0, 1, 2, 3, 4], "r2SCAN_relaxations_in_the_small_cell": 452, "r2SCAN_relaxations_in_the_main_cell": 51, "HSE06_relaxations": 17}, "host_crystal": {"lattice": "relaxed in r²SCAN", "primitive_cell_Å": ["3.1066 0.0000 0.0000", "-1.5533 2.6904 0.0000", "0.0000 0.0000 4.9785"], "atoms_Å": ["Al 0.0000 1.7936 0.0010", "Al 1.5533 0.8968 2.4902", "N 0.0000 1.7936 1.9008", "N 1.5533 0.8968 4.3900"], "static_permittivity_in_r2SCAN_xx_yy_zz": [7.7, 7.7, 9.1], "supercells": {"small": {"atoms": 72, "nearest_image_Å": 9.6}, "main": {"atoms": 160, "nearest_image_Å": 12.4, "matrix": [[-4, 0, 0], [1, -2, 2], [2, 5, 0]], "k_point": [0.188, 0.145, 0.25]}, "large": {"atoms": 320, "nearest_image_Å": 15.9}}}, "notes_on_the_results": {"notes_with_values_in_HSE06_unless_they_name_another_method": ["Hf_Al(-1) has another spin within 0.1 eV, so its spin is undecided."]}, "run_times": ["search of many r²SCAN relaxations, four at a time, in the small cell, 13 runs (72 atoms): 335 to 929 s each on 16 vCPUs (AMD EPYC, Intel Xeon).", "r²SCAN relaxation, in the main cell, 55 runs: 26 to 147 s each on 8 vCPUs (AMD EPYC, Intel Xeon).", "HSE06 band edges, in the primitive cell (4 atoms): 8 s on 32 vCPUs (AMD EPYC).", "r²SCAN band edges, in the primitive cell, 2 runs (4 atoms): 6 to 10 s each on 32 vCPUs (AMD EPYC).", "HSE06 relaxation, in the main cell, 18 runs: 5 to 19 s each on one H100.", "r²SCAN relaxation, in the large cell: 29 s on 32 vCPUs (AMD EPYC).", "r²SCAN relaxation, in the large cell, 5 runs: 5 to 7 s each on one H100.", "PBE0 relaxation, in the main cell, 6 runs: 4 to 11 s each on one H100.", "PBE0 band edges, in the primitive cell (4 atoms): 9 s on 32 vCPUs (AMD EPYC)."]}